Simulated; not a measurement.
{"formula": "Ba6Ni7F26", "space_group": "Immm", "property": "lattice thermal conductivity", "of": {"temperature_K": 600}, "method": {"name": "the phonons' Boltzmann equation by relaxation times, with three-phonon and isotope scattering but none by spins, and wave-like tunnelling between branches, on forces from r²SCAN+U", "program": "The DFT code and phono3py 4.13, with our own scripts for the force constants", "known_error": "In our tests near 300 K, some in PBEsol, crystals that were too anharmonic for this method or had imaginary modes came out at 0.3 to 4 times the measured value."}, "notes": ["The crystal is taken as perfectly ordered, and any mixing of its elements on one kind of site, as in a solid solution, would usually lower the conductivity, and greatly if their masses differ widely.", "The forces are those of the ferrimagnetic state that was calculated, at 0 K. Heat that the spins carry is left out, and so is their scattering of phonons. That scattering would lower the lattice's part, above all where the spins are disordered. In our test at 300 K, MnF₂, MnO and MnTe, and NiO and Fe₂O₃ with a U, came out at 0.7 to 1.4 times their measured conductivities, but Cr₂O₃ at 3.4 times.", "An element's sites are numbered in the order in which the structure lists them.", "Wavevectors q are in the reciprocal axes of the conventional cell.", "The remaining notes are on the crystal's structure and ground state.", "In our tests on five chlorides and bromides, the gap in r²SCAN with a U was up to 1.5 eV too narrow. We have tested no fluoride, whose gap may be several eV too narrow.", "r²SCAN+U can choose the wrong magnetic order, or give one to a crystal that really has none."], "caution": "Some of these results are doubtful; see the notes after them.", "structure": {"cell": {"a": 5.867, "b": 12.201, "c": 15.056}, "sites": [["Ba", "4i", 0, 0, 0.1463], ["Ba", "8l", 0, 0.2387, 0.3517], ["Ni", "2b", 0, 0.5, 0.5], ["Ni", "4f", 0.2525, 0.5, 0], ["Ni", "4g", 0, 0.2322, 0], ["Ni", "4j", 0.5, 0, 0.274], ["F", "4i", 0, 0, 0.4091], ["F", "4j", 0.5, 0, 0.1317], ["F", "4j", 0.5, 0, 0.4089], ["F", "8l", 0, 0.2204, 0.1289], ["F", "8n", 0.2507, 0.1121, 0], ["F", "8n", 0.2623, 0.3356, 0], ["F", "16o", 0.2351, 0.385, 0.2429]], "relaxed_in": "r²SCAN+U (U = 2.4 eV on Ni)", "starting_structure": "a guess, made by putting other elements into another crystal's structure, and relaxing or resizing it with learned potentials"}, "values": {"conductivity_W_per_m_K": null}, "ground_state": {"method": "r²SCAN+U", "program": "dft", "energy_above_hull_meV_per_atom": 0, "magnetic_order": "ferrimagnetic"}, "notes_on_the_results": {"notes": ["The conductivity isn't settled, since the fitted force constants give imaginary phonons, among them a long sound wave of 4i cm⁻¹ at q = (0, 1/6, 0) (in the Brillouin zone of Immm), moving the atoms mostly along c, with 41% of its kinetic energy on Ba (30% on Ba2 and 11% on Ba1), 38% on F and 20% on Ni, which may be the fit's error or a real instability.", "With the imaginary modes simply left out, phono3py gives 0.90 W/(m K) at 600 K, as a mean over directions, with principal values from 0.83 to 1.0. That is by relaxation times and tunnelling, and without four-phonon scattering. It may be far off, and counts as no value. In our test in DFT, five real crystals with modes of up to 110i cm⁻¹ came out at 0.3 to 1.9 times their measured conductivities.", "Its harmonic spectrum, by frozen waves, leaves it unsettled whether any mode is imaginary. The lowest came out at 11i cm⁻¹ at Γ."]}, "run_times": {"this_property": ["Drawing of randomly displaced supercells: 3 s on 4 vCPUs (AMD EPYC).", "r²SCAN+U single point, 42 runs (spin-polarised): from 25 s (156 atoms, 2 k-points) to 3.0 min (195 atoms, 4 k-points) on 16 vCPUs (AMD EPYC), summing to 43 min.", "PBEsol+U single point (39 atoms, 24 k-points, spin-polarised): 37 s on 4 vCPUs (AMD EPYC).", "PBEsol+U single point (39 atoms, 81 k-points, spin-polarised): 29 s on 16 vCPUs (AMD EPYC).", "PBEsol+U relaxation (39 atoms, 24 k-points, spin-polarised, 5 steps): 22 s on 16 vCPUs (AMD EPYC).", "PBEsol+U single point with band energies, 3 runs (39 atoms, 81 k-points, spin-polarised): from 34 s (bands at 11 k-points) to 82 s (bands at 61 k-points) on 16 vCPUs (AMD EPYC), summing to 2.8 min.", "PBEsol+U DFPT permittivity and Born charges with their ground state (39 atoms, 24 k-points, further k-points of its own for the field's response, spin-polarised): 2.0 min on 16 vCPUs (AMD EPYC).", "phono3py, harmonic phonons, after a fit of force constants to given forces (39 atoms, 126 q-points): 3.4 min on 16 vCPUs (AMD EPYC).", "phono3py, phonon Boltzmann transport by relaxation times with three-phonon scattering, after a fit of force constants to given forces (39 atoms, 126 q-points): 6.4 min on 16 vCPUs (AMD EPYC).", "Together these used 16 vCPU-hours."]}}